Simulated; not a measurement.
{"formula": "SmNi9In2", "space_group": "P4/mbm", "property": "orbital make-up of the electronic states", "method": {"name": "r²SCAN, with Löwdin's projections of the states", "program": "our DFT code", "known_error": "In our tests on 61 crystals, our DFT code and VASP agreed within 0.05 eV on a centre and 1 point on a share nine times in ten, but another choice of orbitals often changes a share by 10 to 60% of itself, and typically moves a centre by 0.1 eV, or by 0.3 for an early metal's d and 0.7 for a metal's p."}, "notes": ["Our DFT code projects the states on free atoms' orbitals, made orthogonal by Löwdin's method, and our own script averages over energy, so counts and shares are approximate.", "A shell's centre is the mean energy of the middle 80% of its filled states, over all its element's atoms, and its marks are the means around their 10% and 90% points. Its count includes its share of the bonds, so a formally empty shell has one too.", "Energies are from the Fermi level, and states are counted down to −12 eV, or −17 for Sm 5d, In 5s and In 5p. A shell may have gaps between its marks, so its centre is a mean and needn't be a level. Weight in a distant band can pull a mark far out, and the centre too.", "Densities of states are of both spins, and are converged to about 5%, except beside narrow peaks and in dips. Those at the Fermi level are averaged over about 0.1 eV, so beside a steep edge they take in its tail.", "The rest of the states lies in shells that aren't named, such as most elements' outer s, or in no orbital, as between the atoms. Most metals' empty p shells aren't projected on, so their neighbours' counts and shares take in part of that weight.", "The d shell of Sm is wide enough to take in part of the neighbours' states, so its weight in the filled states and at the Fermi level can be too high.", "These states are calculated without spin–orbit coupling, which would split In 5p.", "The remaining notes are on the crystal's structure and ground state.", "Sm is calculated as trivalent, with its 4f electrons held in the core, so their moment and levels are left out. Its PAW file is pslibrary's, regenerated with an added f projector that was set by agreement with VASP.", "r²SCAN can give a metal moments that are too large, or that the real one lacks, and can choose the wrong order."], "structure": {"cell": {"a": 8.168, "c": 4.862}, "sites": [["Sm", "2a", 0, 0, 0], ["Ni", "2c", 0, 0.5, 0.5], ["Ni", "8j", 0.0653, 0.2077, 0.5], ["Ni", "8k", 0.176, 0.676, 0.2528], ["In", "4g", 0.3756, 0.8756, 0]], "relaxed_in": "r²SCAN", "starting_structure": "a calculated one from the Materials Project"}, "values": {"filled_shells": {"Sm 5d": {"electrons_per_atom": 2.4, "centre_eV": -2.81, "lower_mark_eV": -5.8, "upper_mark_eV": -0.8}, "Ni 3d": {"electrons_per_atom": 8.8, "centre_eV": -2.09, "lower_mark_eV": -3.8, "upper_mark_eV": -0.7}, "In 5s": {"electrons_per_atom": 1.2, "centre_eV": -6.74, "lower_mark_eV": -9.1, "upper_mark_eV": -2.3}, "In 5p": {"electrons_per_atom": 2.5, "centre_eV": -3.92, "lower_mark_eV": -7.0, "upper_mark_eV": -1.2}}, "states_at_the_fermi_level_per_eV_per_atom": 0.77, "mean_states_per_eV_per_atom_in_ranges_from_the_fermi_level": {"−1.5 to 0 eV": 1.64, "−0.3 to 0 eV": 0.76, "0 to 0.3 eV": 0.96, "0 to 1.5 eV": 0.61}, "shares_at_the_fermi_level_percent": {"Ni 3d": 79, "In 5p": 6, "Sm 5d": 4, "In 5s": 1, "the rest": 11}, "states_at_the_fermi_level_per_eV_per_atom_of_its_element": {"Sm 5d": 0.33, "Ni 3d": 0.81, "In 5s": 0.06, "In 5p": 0.25}}, "ground_state": {"method": "r²SCAN", "program": "our DFT code", "energy_above_hull_meV_per_atom": 0, "magnetic_order_without_4f_moments": "antiferromagnetic"}, "notes_on_the_results": {"notes": ["Within 1.5 eV of the Fermi level the density of states, per eV and atom and averaged over about 0.1 eV, is highest (2.43) at −1.15 eV. Within 1.5 eV of the Fermi level it is lowest (0.30) at the upper end of that range."]}, "run_times": {"this_property": ["Our DFT code, r²SCAN single point with density of states (48 atoms, 100 k-points, 448-point k-mesh for the density of states, spin-polarised): 11 min on 16 vCPUs (Intel Xeon)."]}}